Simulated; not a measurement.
{"formula": "LaRuSn3", "space_group": "I4mm", "property": "plasma frequency and Fermi velocity", "method": {"name": "r²SCAN", "program": "The DFT code and BoltzTraP2 26.3.1", "known_error": "In our tests on 28 metals, its plasma frequencies missed the measured ones by 13% in the median and were mostly too high, most of all in the magnets Fe and FeSn, at 1.7 and 2.6 times the measured."}, "notes": ["BoltzTraP2 interpolated the bands from 153 irreducible k-points. The sums over the Fermi surface are at 300 K, without spin–orbit coupling. The plasma frequency is Drude's, unscreened. All electrons are taken to have one mean free path λ, which isn't calculated. Correlations that make electrons heavier are left out."], "caution": "The crystal's structure or ground state is in some doubt; see the notes after the results.", "structure": {"cell": {"a": 4.769, "c": 11.064}, "sites": [["La", "2a", 0, 0, 0], ["Ru", "2a", 0, 0, 0.3325], ["Sn", "2a", 0, 0, 0.5596], ["Sn", "4b", 0, 0.5, 0.2405]], "relaxed_in": "r²SCAN", "starting_structure": "a calculated one from the Alexandria database"}, "values": {"plasma_frequency_eV": 3.53, "rms_fermi_velocity_1e5_m_per_s": 5.55, "resistivity_times_mean_free_path_1e-16_ohm_m2": 22.6, "lowest_plasma_frequency_eV": 3.03, "highest_plasma_frequency_eV": 4.37, "resistivity_times_mean_free_path_along_best_axis_1e-16_ohm_m2": 15.4, "resistivity_times_mean_free_path_along_worst_axis_1e-16_ohm_m2": 29.4}, "ground_state": {"method": "r²SCAN", "program": "dft", "energy_above_hull_meV_per_atom": 42, "magnetic_order": "none"}, "notes_on_the_results": {"notes": ["The plasma frequency is 3.03 eV in the ab plane and 4.37 along c, with a root mean square of 3.53. On their own k-mesh, these sums have 0.39 states per eV and atom at the Fermi level.", "The resistivity times λ is 29.4 × 10⁻¹⁶ Ω m² in the ab plane and 15.4 along c, with a harmonic mean of 22.6.", "The remaining notes are on the crystal's structure and ground state.", "The crystal lies 42 meV per atom above another structure of this formula, a measured one (COD 1523524) in space group Pm-3n."]}, "run_times": {"this_property": ["r²SCAN single point with band energies, 3 runs (5 atoms, 400 k-points): from 10 s (bands at 66 k-points) to 41 s (bands at 320 k-points) on 4 vCPUs (AMD EPYC), summing to 64 s.", "BoltzTraP2, band interpolation and Boltzmann transport, 2 runs (5 atoms, 4 bands): 4 s (66 irreducible k-points) and 4 s (153 irreducible k-points) on 4 vCPUs (Intel Xeon).", "Together these used 4.8 vCPU-minutes."]}}